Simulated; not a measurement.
{"formula": "MgZn2Te3", "space_group": "Cc", "property": "point defect", "of": {"defect": "Mg on Zn's site", "site": ["Zn", "4a", 0.0005, 0.2537, 0.4993]}, "method": {"name": "HSE06 supercell at one k-point, with the atoms held where r²SCAN+rVV10 left them after a search in PBEsol, and corrected for its size", "program": "VASP 6.6.1, with our DFT code for the band gap and the permittivities, and pydefect 0.10.1 for the correction", "known_error": "This sort of defect wasn't checked systematically, but donors' levels deeper than 0.1 eV were 0.3 eV from measured ones on average, and anion vacancies' 0.5 eV."}, "notes": ["Charges from +2 to −2 were calculated, in a supercell of 48 atoms whose images lie 11.6 Å apart. There, at one mean-value k-point, away from Γ, VASP relaxed 16 defect structures with PBEsol, and then, with r²SCAN+rVV10, the best at each charge that the defect held. A relaxation stops, often at its first step in the second functional, once it is predicted to gain under 4 meV more in the first or 8 meV in the second, and that gain is counted. One that runs out of steps may have up to 50 meV left. The size correction (after Kumagai and Oba) uses a static permittivity of 9.2 to 9.3 by axis. Of two sites it is on the one that is lowest at a charge of 0, by 0.02 eV in PBEsol. Its other charges were started only there, and on another site its levels may differ.", "An electron that might trap itself beside it wasn't sought. Only the nearest neighbours are listed, so longer bonds may be left out.", "The remaining notes are on the crystal's structure and ground state.", "The gap in r²SCAN+rVV10 is typically 20 to 30% too narrow, by our tests.", "With spin–orbit coupling a gap in r²SCAN+rVV10 is usually too narrow, so it needn't be nearer the real one than the gap without."], "caution": "Some of these results are doubtful; see the notes after them.", "structure": {"cell": {"a": 7.594, "b": 13.187, "c": 7.57, "beta": 109.24}, "sites": [["Mg", "4a", 0, 0.0854, 0], ["Zn", "4a", 0.0005, 0.2537, 0.4993], ["Zn", "4a", 0.0011, 0.417, -0.0005], ["Te", "4a", 0.3681, 0.4094, 0.1139], ["Te", "4a", 0.3702, 0.2424, 0.6284], ["Te", "4a", 0.3875, 0.082, 0.1295]], "relaxed_in": "r²SCAN+rVV10", "starting_structure": "a calculated one from the Alexandria database"}, "values": {"host_band_gap_eV": 2.59, "stable_charges": [0], "transition_levels": []}, "ground_state": {"method": "r²SCAN+rVV10", "program": "our DFT code", "energy_above_hull_meV_per_atom": 15, "magnetic_order": "none"}, "notes_on_the_results": {"notes": ["VASP then ran HSE06 on one of the defect's structures and on the perfect cell, with the atoms held. Those are the states that were stable in r²SCAN or might become so, and the hybrid hasn't tested any other charge. The valence-band top is the perfect cell's highest level, moved by r²SCAN's step from its k-point to the true top, and the gap of 2.6 eV is HSE06's by our DFT code. These values leave out spin–orbit coupling, which narrows the ground state's gap by 0.25 eV.", "The defect is neutral at every Fermi level, with no level found in the gap. No positive state was found to be stable in the gap. No negative state was found to be stable in the gap.", "Counting from the valence-band top, the study from r²SCAN+rVV10's energies, in the same gap, has no level in the gap.", "At a charge of 0, it has 4 Te at 2.77 Å, where Zn had 4 Te at 2.65 Å.", "HSE06 often makes so wide a gap too narrow, by a few tenths of an eV or, in the widest, by over 2 eV, so levels may lie further from one edge or both than is given, and one just inside the true gap may be missed."]}, "run_times": {"this_property": ["Our DFT code, r²SCAN single point, 2 runs (12 atoms): 14 s (3×3×3 k-mesh) and 23 s (5×5×5 k-mesh) on 4 vCPUs.", "Our DFT code, r²SCAN single point with band energies, 3 runs (12 atoms): from 13 s (3×3×3 k-mesh, bands at 5 k-points) to 76 s (4×4×4 k-mesh, bands at 4 k-points) on 4 vCPUs, summing to 1.9 min.", "Our DFT code, HSE06 single point with band energies (12 atoms, 3×3×3 k-mesh, bands at 3 k-points): 2.2 min on 16 vCPUs (AMD EPYC).", "Our DFT code, r²SCAN DFPT Γ-point phonons, permittivity and Born charges with their ground state (12 atoms, 36 k-points, 6×6×6 k-mesh for the density and further k-points of its own for the field's response): 9 s on one H100 GPU.", "pydefect, finite-size charge corrections, 12 runs: 2 to 3 s each on 4 vCPUs (AMD EPYC), summing to 25 s.", "Its runs, timed or not, include those on the perfect crystal, and the semilocal search for the defect's structures."]}}